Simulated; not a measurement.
{"formula": "KMnF3", "space_group": "Pm-3m", "property": "relaxed structure and ground state", "method": {"name": "PBEsol", "program": "dft", "in_general": "The crystal is relaxed with density functional theory in a plane-wave PAW code, using PBEsol, a GGA functional, with spin. DFT starts from a learned potential's guess (PET-MAD or PET-OMat) where that lies near the starting structure, and from the starting structure too where the guess goes far. A few collinear magnetic orders are tried wherever a moment survives, and the relaxation keeps the starting symmetry unless such an order lowers it. All this is at 0 K, for perfectly ordered crystals, without zero-point energy, spin–orbit coupling, a Hubbard U or long-range dispersion forces."}, "structure": {"cell": {"a": 4.163}, "sites": [["K", "1a", 0, 0, 0], ["Mn", "1b", 0.5, 0.5, 0.5], ["F", "3c", 0, 0.5, 0.5]], "relaxed_in": "PBEsol", "starting_structure": "a measured one from the Crystallography Open Database", "before_relaxation": {"space_group": "Pm-3m", "cell": {"a": 4.189}, "sites": [["K", "1a", 0, 0, 0], ["Mn", "1b", 0.5, 0.5, 0.5], ["F", "3c", 0, 0.5, 0.5]]}}, "values": {"volume_Å3_per_atom": 14.43, "density_g_per_cm3": 3.47, "formation_energy_eV_per_atom": -2.502, "band_gap_eV": 2.27, "least_direct_gap_eV": 2.45, "magnetic_order": "antiferromagnetic", "net_spin_moment_μB_per_formula_unit": 0.0, "largest_atomic_spin_moment_μB": 4.06}, "measured": ["Measured at 298 K: a = 4.189 Å (Ivanov et al., Acta Crystallographica B, 2004; COD 2102562). The relaxed volume is 1.9% smaller."], "notes_on_the_results": {"notes": ["Relaxed KMnF₃: space group Pm-3m, 5 atoms in the primitive cell, 14.43 Å³ per atom, 3.47 g/cm³", "Neighbours: K has 12 F at 2.94 Å [KF₁₂ cuboctahedron]. Mn has 6 F at 2.08 Å [MnF₆ octahedron]. F has 2 Mn at 2.08 Å (180° apart) and 4 K at 2.94 Å. The shortest K–Mn distance is 3.61 Å.", "Formation energy: −2.502 eV per atom, from bcc K (space group Im-3m), α-Mn (space group I-43m, taken as ferrimagnetic, unlike the real metal) and F₂ molecules.", "Magnetism: antiferromagnetic, with no net moment. Spins are opposed in all of the Mn–Mn pairs at 4.16 Å and in none at 5.89 Å. The spins form alternating (111) layers, 2.4 Å apart. The pairs that F bridges at over 140° are Mn–F–Mn at 4.16 Å (180°), all opposed. The moments within atomic spheres, whose radii are about 0.4 of each atom's shortest bond and so grow with it, are Mn ±4.06 μB.", "This is the lowest state found from four collinear starts. On the structure relaxed from parallel spins, rougher runs with fewer k-points give the states these energies in meV per Mn, by the share of Mn–Mn pairs that are opposed: this order (all at 4.18 Å), −88; 2/3 at 4.18 Å, −61; 1/3 at 4.18 Å, −32; parallel, 0. With each relaxed and with the full k-points, this state lies 90 meV per Mn below parallel spins.", "Band gap (PBEsol): 2.27 eV, indirect. The least direct gap is 2.45 eV. That is in the zone of the magnetic cell, which is twice as large as the crystal's primitive cell and folds its bands."]}, "run_times": {"this_calculation": ["PBEsol single point, 9 runs (spin-polarised): from 3 s (5 atoms, 128 k-points) to 5 s (10 atoms, 7×7×7 k-mesh) on 4 vCPUs (AMD EPYC), summing to 31 s.", "PBEsol relaxation, 2 runs (spin-polarised, 5 steps): 5 s (5 atoms, 128 k-points) and 5 s (10 atoms, 4×4×4 k-mesh) on 4 vCPUs (AMD EPYC).", "PBEsol single point with band energies, 2 runs (10 atoms, 7×7×7 k-mesh, spin-polarised): 5 s (bands at 12 k-points) and 7 s (bands at 33 k-points) on 4 vCPUs (AMD EPYC).", "Together these used 3.5 vCPU-minutes."]}}